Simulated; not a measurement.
{"formula": "LaPdO3", "space_group": "R-3c", "property": "magnetic moments under pressure", "method": {"name": "r²SCAN, from cells of slightly less and more volume with the shape and atoms relaxed, at 0 K", "program": "dft", "known_error": "In our tests of r²SCAN on three strongly magnetic metals, the net moment's fall with pressure was within 12% of the measured one in two of them, but three times too small in YFe₂, and in 29 crystals whose d ln m/d ln V was 1 or more, another meta-GGA found no magnetic order in half, and typically differed by a factor of two in the rest."}, "notes": ["The remaining notes are on the crystal's structure and ground state.", "Without a U, r²SCAN can turn an insulating oxide or halide with moments into a metal.", "r²SCAN can give a metal moments that are too large, or that the real one lacks, and can choose the wrong order."], "caution": "The crystal's structure or ground state is in some doubt; see the notes after the results.", "structure": {"cell": {"a": 5.794, "c": 13.262}, "sites": [["La", "6a", 0, 0, 0.25], ["Pd", "6b", 0, 0, 0], ["O", "18e", 0.4116, 0, 0.25]], "relaxed_in": "r²SCAN", "starting_structure": "a calculated one from the Alexandria database"}, "values": {"log_moment_slope_with_log_volume": 0.73, "hydrostatic_bulk_modulus_GPa": 173}, "ground_state": {"method": "r²SCAN", "program": "dft", "energy_above_hull_meV_per_atom": 62, "magnetic_order": "ferromagnetic", "kind_of_order_is_decided_in_this_method": false}, "notes_on_the_results": {"notes": ["With 2% less and more volume (steps of 0.02 in ln V), and the shape and atoms relaxed, in the same magnetic order, the pressure changes by +3.62 and −3.29 GPa, which is a bulk modulus of 173 GPa. Each 1% of volume changes a by 0.24% and c by 0.53%.", "The integral of the spin density's size, which is 0.06 μB per atom, changes by −1.43% when squeezed and by +1.49% when stretched, so d ln m/d ln V is 0.73. The net moment changes by −0.003 and +0.004 μB per formula unit.", "The remaining notes are on the crystal's structure and ground state.", "Another structure of this formula, a measured one (COD 4123966) in space group Pnma, lies 20 meV per atom below the crystal.", "The magnetic order is undecided, since the lowest states are too close to rank with confidence."]}, "run_times": {"this_property": ["r²SCAN relaxation in a fixed cell, 5 runs (10 atoms, 9×9×9 k-mesh, spin-polarised): from 14 s (1 step) to 66 s (3 steps) on 16 vCPUs (Intel Xeon), summing to 2.8 min."]}}